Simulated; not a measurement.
{"formula": "Hf3Fe8Ge", "space_group": "R3m", "property": "relaxed structure and formation energy", "method": {"name": "r²SCAN", "program": "dft", "known_error": "On magnetic metals in our tests, it missed measured formation enthalpies by 0.08 eV per atom and volumes by 2% on average. Its competing phases and elements may have used any of our builds. Put on one zero, their energies agreed within 0.13 meV per atom in nine of ten, but about one magnetic run in fifty ended in another state."}, "notes": ["A learned potential took the relaxation's first steps, and DFT finished it. No distortion of lower symmetry was looked for, except any that an order of spins or orbitals brings, so the crystal may be unstable against one.", "The values with spin–orbit coupling rest on a further run, with no atom moved and the spins started along c. All the others leave it out.", "The hull is built from a list of measured and predicted phases of these elements, in the same method. Most of those were relaxed by a learned potential and then loosely by DFT, which in a few left the potential's cell as it was.", "In our tests the cohesive energies of 22 transition metals missed by 0.4 eV per atom on average, and a compound carries its elements' errors in proportion.", "The states at the Fermi level are averaged over about 0.1 eV.", "A label such as Hf1 counts that element's sites, in the structure's order.", "The formation energy is relative to hcp Hf, ferromagnetic bcc Fe and diamond Ge.", "Our list of phases has no other structure of this formula, so none was compared.", "r²SCAN puts the magnetic metals Cr, Fe and Co too low in energy beside many of their compounds, so one that has been made can seem unstable, most of all where that element is among its competing phases. In our tests, the formation energies of CoSb, Co₂P, Zr₂Co, HfCo₂, FeGe, FeSi and Cr₃Si lay about 0.1 to 0.2 eV per atom above measured ones, but those of Pt's alloys with Cr or Fe (CrPt₃, FePt, FePt₃ and Fe₃Pt) lay about as far below.", "r²SCAN can give a metal moments that are too large, or that the real one lacks, and can choose the wrong order."], "structure": {"cell": {"a": 4.928, "c": 24.026}, "sites": [["Hf", "3a", 0, 0, 0], ["Hf", "3a", 0, 0, 0.1273], ["Hf", "3a", 0, 0, 0.5065], ["Fe", "3a", 0, 0, 0.3145], ["Fe", "3a", 0, 0, 0.8149], ["Fe", "9b", 0.1664, 0.8336, 0.398], ["Fe", "9b", 0.1675, 0.8325, 0.8983], ["Ge", "3a", 0, 0, 0.6306]], "relaxed_in": "r²SCAN", "before_relaxation": {"source": "a calculated one from the Alexandria database", "space_group": "R3m", "cell": {"a": 4.897, "c": 23.87}, "sites": [["Hf", "3a", 0, 0, 0], ["Hf", "3a", 0, 0, 0.1272], ["Hf", "3a", 0, 0, 0.5069], ["Fe", "3a", 0, 0, 0.3148], ["Fe", "3a", 0, 0, 0.8151], ["Fe", "9b", 0.1665, 0.8335, 0.3982], ["Fe", "9b", 0.167, 0.833, 0.8987], ["Ge", "3a", 0, 0, 0.6318]]}}, "values": {"formation_energy_eV_per_atom": -0.178, "energy_above_hull_meV_per_atom": 91, "cohesive_energy_eV_per_atom": 5.2, "band_gap_eV": 0.0, "states_at_fermi_level_per_eV_per_atom": 0.4, "unenhanced_sommerfeld_coefficient_mJ_per_K2_per_mol_of_atoms": 0.93, "density_g_per_cm3": 10.4, "volume_Å3_per_atom": 14.04, "magnetic_order": "ferrimagnetic", "kind_of_order_is_decided_in_this_method": true, "net_moment_μB_per_formula_unit": 15.9, "formation_energy_with_spin_orbit_eV_per_atom": -0.181, "band_gap_with_spin_orbit_eV": 0.0, "states_at_fermi_level_with_spin_orbit_per_eV_per_atom": 0.41, "dimensions_of_bonding": 3, "is_polar": true, "nearest_neighbours_Å": {"Fe–Fe": 2.44, "Fe–Ge": 2.81, "Hf–Fe": 2.83}, "neighbours": {"Hf1": "12 Fe (3 at 2.83, 3 at 2.88 and 6 at 2.91 Å), 3 Ge at 2.97 Å and 1 Hf at 3.06 Å", "Hf2": "12 Fe (3 at 2.88 and 9 at 2.89 Å) and 4 Hf (3 at 3.05 and 1 at 3.06 Å)", "Hf3": "12 Fe (6 at 2.84, 3 at 2.91 and 3 at 2.97 Å), 1 Ge at 2.98 Å and 3 Hf at 3.05 Å", "Fe1": "6 Fe (3 at 2.44 and 3 at 2.46 Å), 3 Ge at 2.88 Å and 3 Hf at 2.88 Å [icosahedron]", "Fe2": "6 Fe at 2.46 Å and 6 Hf (3 at 2.89 and 3 at 2.91 Å) [icosahedron]", "Fe3": "6 Fe (4 at 2.46 and 2 at 2.47 Å), 1 Ge at 2.81 Å and 5 Hf (2 at 2.89, 2 at 2.91 and 1 at 2.97 Å) [icosahedron]", "Fe4": "6 Fe at 2.44 to 2.48 Å, 4 Hf (1 at 2.83, 2 at 2.84 and 1 at 2.88 Å) and 2 Ge at 2.92 Å [icosahedron]", "Ge": "12 Fe (3 at 2.81, 3 at 2.88 and 6 at 2.92 Å) and 4 Hf (3 at 2.97 and 1 at 2.98 Å)"}, "lowest_mixture_of_other_formulas": [{"formula": "HfFe5", "space_group": "F-43m", "share_of_atoms": 0.5, "formation_energy_eV_per_atom": -0.133, "structure_is_by_analogy": true}, {"formula": "HfFe2", "space_group": "Fd-3m", "share_of_atoms": 0.25, "formation_energy_eV_per_atom": -0.256, "structure_is_from": "the Materials Project"}, {"formula": "HfFeGe", "space_group": "Pnma", "share_of_atoms": 0.25, "formation_energy_eV_per_atom": -0.557, "structure_is_from": "our own calculations"}], "energy_above_that_mixture_meV_per_atom": 91}, "run_times": {"relaxation_and_ground_state": ["The learned potential PET-OMat, first guess at the structure, which DFT may not use (12 atoms): 8 s on 4 vCPUs (AMD EPYC).", "r²SCAN single point, 2 runs (12 atoms, spin-polarised): 49 s (64 k-points) and 67 s (256 k-points, light settings) on 4 vCPUs (AMD EPYC).", "r²SCAN single point (12 atoms, 256 k-points, spin-polarised, light settings): 8.4 min on 16 vCPUs (AMD EPYC).", "r²SCAN relaxation, 5 runs (spin-polarised, 6 steps): from 25 s (12 atoms, 256 k-points) to 1.9 min (24 atoms, 120 k-points) on 16 vCPUs (AMD EPYC), summing to 4.5 min.", "r²SCAN single point, 9 runs (12 atoms, 256 k-points, light settings): from 15 s to 3.2 min (spin-polarised) on 4 vCPUs (AMD EPYC), summing to 8.1 min.", "r²SCAN single point, 16 runs (spin-polarised): from 12 s (12 atoms, 500 k-points) to 58 s (24 atoms, 250 k-points) on 16 vCPUs (AMD EPYC), summing to 8.1 min.", "r²SCAN single point with band energies (12 atoms, 512 k-points, bands at 150 k-points, spin-polarised): 42 s on 16 vCPUs (AMD EPYC).", "r²SCAN single point with density of states (12 atoms, 108 k-points, 864-point k-mesh for the density of states, spin-polarised): 19 s on 16 vCPUs (AMD EPYC).", "r²SCAN+SOC single point with density of states (12 atoms, 108 k-points, 864-point k-mesh for the density of states): 63 s on 16 vCPUs (AMD EPYC).", "Together these used 6.8 vCPU-hours."]}}